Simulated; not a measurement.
{"formula": "K4AuHCl2", "space_group": "P2/m", "property": "refractive index and optical absorption", "method": {"name": "r²SCAN+rVV10 by independent particles, moved to HSE06's gap, without excitons, local fields, phonons or spin–orbit coupling", "program": "dft", "known_error": "In our tests on 54 crystals with direct gaps over 1.2 eV, it missed the refractive index measured below the gap by 3% on average, while Abbe numbers were about a quarter too high, and absorption near the edge was often only half the measured."}, "notes": ["If p, d or f levels of Au form a band edge, spin–orbit coupling mixes them, which can brighten a weak or forbidden transition, though not one that parity forbids, and can shrink the spread between polarisations.", "The onsets share the error of HSE06's gap. In our tests on 150 semiconductors to which it gave 1 to 4 eV, HSE06 missed the measured gap by 0.3 eV on average, and was up to about 1 eV too narrow in ionic ones.", "Coordinates of k are in the reciprocal axes of the conventional cell.", "The remaining notes are on the crystal's structure and ground state.", "In our tests on compounds of Rh, Ir, Pd, Pt or Au with oxygen or a halogen, the gap in r²SCAN+rVV10 was typically 30 to 50% narrower than HSE06's, which may itself be too wide.", "With spin–orbit coupling a gap in r²SCAN+rVV10 is usually too narrow, so it needn't be nearer the real one than the gap without."], "caution": "Some of these results are doubtful; see the notes after them.", "values": {"refractive_index_at_long_wavelengths": 1.73, "electronic_permittivity": 3.0, "refractive_index_at_589_nm": 1.79, "refractive_index_at_589_nm_by_polarisation": {"perpendicular to the bc plane": 1.76, "along c": 1.8, "along b": 1.82}, "birefringence_at_long_wavelengths": 0.038, "birefringence_at_589_nm": 0.06, "abbe_number": 15, "onset_of_direct_absorption_at_1_per_μm_eV": 3.67, "onset_above_band_gap_eV": 0.14, "onset_of_direct_absorption_at_10_per_μm_eV": 4.12, "direct_absorption_at_589_nm_per_μm": 0, "efficiency_of_an_ideal_solar_cell_0.5_μm_thick_by_direct_absorption_percent": 0.7}, "structure": {"cell": {"a": 7.661, "b": 4.377, "c": 7.672, "beta": 109.09}, "sites": [["K", "2m", 0.2441, 0, 0.7347], ["K", "2n", 0.2546, 0.5, 0.2665], ["Au", "1a", 0, 0, 0], ["H", "1f", 0, 0.5, 0.5], ["Cl", "1e", 0.5, 0.5, 0], ["Cl", "1g", 0.5, 0, 0.5]], "relaxed_in": "r²SCAN+rVV10", "starting_structure": "a calculated one from the Alexandria database"}, "ground_state": {"method": "r²SCAN+rVV10", "program": "dft", "energy_above_hull_meV_per_atom": 67, "magnetic_order": "none"}, "notes_on_the_results": {"notes": ["Every transition is moved up by 0.60 eV, which makes the least direct gap 3.53 eV, as in HSE06. That is also its band gap.", "The transition across r²SCAN+rVV10's least direct gap, at the zone-boundary point k = (0, 0.5, 0.5), is weak: its Kane energy 2|p|²/m is 0.37 eV, as a mean over polarisations. The first transition at that point whose mean Kane energy is 1 eV or more lies 0.54 eV higher.", "Some polarisation reaches 1 per μm at 3.55 eV, and at 4.72 eV all of them do, a spread of 1.17 eV. The first polarisation lies at 7° from c and the last perpendicular to the bc plane, 81° apart.", "Up to 11 eV, the mean ε₂, smoothed by 0.1 eV, has peaks of 3.5 at 4.5 eV, 4.4 at 5.6 eV and 2.2 at 8.9 eV.", "Spin–orbit coupling, which is left out, narrows the least direct gap by 0.11 eV, and may move the onsets by as much."]}, "run_times": {"this_property": ["HSE06 single point with band energies (8 atoms, 48 k-points, bands at 6 k-points): 33 s on 16 vCPUs (Intel Xeon).", "r²SCAN+rVV10 single point with independent-particle optics (8 atoms, 80 k-points, 78 bands, k·p interpolation between the k-points): 41 s on 4 vCPUs (Intel Xeon).", "r²SCAN+rVV10 single point with independent-particle optics (8 atoms, 80 k-points, 1 k-point for the optics, 19 empty bands): 30 s on 4 vCPUs (Intel Xeon).", "Together these used 14 vCPU-minutes."]}}